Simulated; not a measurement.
{"formula": "C6H5IO", "space_group": "P2_1/c", "property": "relaxed structure and formation energy", "method": {"name": "r²SCAN+rVV10", "program": "dft", "known_error": "On molecular and organic crystals with hydrogen in our tests, none with a Hubbard U, it put 14 formation energies 0.1 eV per atom below their measured enthalpies, and made volumes 5% too small, on average. Its competing phases and elements may have used any of our builds. Put on one zero, their energies agreed within 0.13 meV per atom in nine of ten, but about one magnetic run in fifty ended in another state."}, "notes": ["The values with spin–orbit coupling rest on a further run, with no atom moved. All the others leave it out.", "The hull is built from a list of measured and predicted phases of these elements, in the same method. Most of those were relaxed by a learned potential and then loosely by DFT, which in a few left the potential's cell as it was.", "The formation energy leaves out zero-point energy, which matters with so much hydrogen.", "An organic compound can lie far above the hull and still keep, since its bonds change only over high barriers.", "A label such as C1 counts that element's sites, in the structure's order.", "The formation energy is relative to graphite, H₂ molecules, O₂ molecules and solid I₂.", "The gap in r²SCAN+rVV10 is typically 20 to 30% too narrow, by our tests."], "structure": {"cell": {"a": 14.204, "b": 5.72, "c": 7.291, "beta": 100.33}, "sites": [["C", "4e", 0.1153, 0.1031, 0.365], ["C", "4e", 0.1172, 0.6143, 0.9515], ["C", "4e", 0.2005, 0.2163, 0.3517], ["C", "4e", 0.2042, 0.7208, 0.023], ["C", "4e", 0.2881, 0.1131, 0.4241], ["C", "4e", 0.2885, 0.6055, 1.0073], ["H", "4e", 0.0474, 0.1846, 0.3082], ["H", "4e", 0.0511, 0.7023, 0.9643], ["H", "4e", 0.2001, 0.1146, 0.7845], ["H", "4e", 0.2058, 0.6101, 0.5902], ["H", "4e", 0.3535, 0.2059, 0.4131], ["O", "4e", 0.4093, 0.5676, 0.3566], ["I", "4e", 0.4202, 0.7298, 0.6075]], "relaxed_in": "r²SCAN+rVV10", "before_relaxation": {"source": "a measured one from the Crystallography Open Database", "space_group": "P2_1/c", "cell": {"a": 14.306, "b": 5.868, "c": 7.407, "beta": 101.04}, "sites": [["C", "4e", 0.1225, 0.1, 0.3421], ["C", "4e", 0.1226, 0.6074, 0.9357], ["C", "4e", 0.2091, 0.1983, 0.3201], ["C", "4e", 0.209, 0.7161, 0.0079], ["C", "4e", 0.2956, 0.0897, 0.3924], ["C", "4e", 0.2955, 0.6177, 0.9862], ["H", "4e", 0.064, 0.1737, 0.2931], ["H", "4e", 0.0645, 0.678, 0.9508], ["H", "4e", 0.2091, 0.1608, 0.7567], ["H", "4e", 0.209, 0.6431, 0.5716], ["H", "4e", 0.3542, 0.1567, 0.3775], ["O", "4e", 0.414, 0.5528, 0.3135], ["I", "4e", 0.4237, 0.7222, 0.6076]]}}, "values": {"formation_energy_eV_per_atom": 0.057, "energy_above_hull_meV_per_atom": 383, "cohesive_energy_eV_per_atom": 4.73, "band_gap_eV": 2.44, "gap_is_direct": false, "least_direct_gap_eV": 2.65, "density_g_per_cm3": 2.51, "volume_Å3_per_atom": 11.21, "magnetic_order": "none", "formation_energy_with_spin_orbit_eV_per_atom": 0.058, "band_gap_with_spin_orbit_eV": 2.44, "least_direct_gap_with_spin_orbit_eV": 2.63, "dimensions_of_bonding": 1, "is_polar": false, "nearest_neighbours_Å": {"C–H": 1.08, "C–C": 1.39, "O–I": 2.03}, "neighbours": {"C1, C2, C3, C4 and C5": "1 H at 1.08 Å and 2 C at 1.39 Å (C–C–C 119 to 120°)", "C6": "2 C at 1.39 Å (122° apart) and 1 I at 2.11 Å", "H1, H2, H3, H4 and H5": "1 C at 1.08 Å", "O": "2 I at 2.03 and 2.18 Å (120° apart)", "I": "2 O at 2.03 and 2.18 Å and 1 C at 2.11 Å"}, "lowest_mixture_of_other_formulas": [{"formula": "C", "share_of_atoms": 0.41}, {"formula": "(H3O)I·2H2O", "space_group": "Cc", "share_of_atoms": 0.282, "formation_energy_eV_per_atom": -0.923, "structure_is_by_analogy": true}, {"formula": "CH4", "space_group": "I-43m", "share_of_atoms": 0.256, "formation_energy_eV_per_atom": -0.258, "structure_is_from": "the Materials Project"}, {"formula": "I2", "share_of_atoms": 0.051}], "energy_above_that_mixture_meV_per_atom": 383}, "measured": ["Measured at 300 K: a = 14.306 Å, b = 5.868 Å, c = 7.407 Å and β = 101.04° (Wegeberg et al., Dalton Transactions, 2016; COD 7702094). The relaxed volume is 4.5% smaller. In the measured cell, the relaxed fractional coordinates put the farthest atom 0.39 Å from its measured place. One I atom's 2 nearest O in the measured crystal lie at a mean of 2.21 Å, and in the relaxed one the same atoms lie at a mean of 2.11 Å. Either the calculation or the measurement may be at fault, since published coordinates are often much less sure than the cell.", "Measured: volume 11.74 Å³/atom (300 K, diffraction)."], "notes_on_the_results": {"notes": ["DFT reaches this structure both by itself and after a learned potential has taken the relaxation's first steps. No distortion of lower symmetry was looked for, except any that an order of spins or orbitals brings, so the crystal may be unstable against one.", "The strongest bonds, judged by their lengths, form chains, and the shortest contact between those is H–O at 2.28 Å. Between atoms other than H it is O–I at 2.93 Å.", "Another structure of this formula, a measured one (COD 4508672) in space group P2_12_12_1, made of separate C₆H₅OI molecules, lies 172 meV per atom below the crystal. That structure has a formation energy of −0.116 eV per atom and 12.0 Å³ per atom, and is listed with 52 atoms in its primitive cell. On its own mesh of k-points, that structure's gap is 3.7 eV in r²SCAN+rVV10.", "The relaxed crystal is itself among the listed phases, and the Materials Project or the COD lists a sample in its space group.", "No moments survive from a start with parallel spins.", "The band gap is indirect, from a point near k = (0.22, 0, 0.44) to Γ. The least direct gap lies at Γ. Here k is in the reciprocal axes of the conventional cell."]}, "run_times": {"relaxation_and_ground_state": ["The learned potential PET-MAD, first guess at the structure, which DFT may not use (52 atoms): 36 s on 4 vCPUs (AMD EPYC).", "r²SCAN+rVV10 single point, 3 runs (52 atoms): from 7 s (12 k-points) to 16 s (18 k-points, spin-polarised) on 16 vCPUs (AMD EPYC), summing to 37 s.", "r²SCAN+rVV10 relaxation, 4 runs (52 atoms): from 17 s (12 k-points, 8 steps) to 26 s (18 k-points, 10 steps) on 16 vCPUs (AMD EPYC), summing to 82 s.", "r²SCAN+rVV10 single point with band energies, 2 runs (52 atoms, 18 k-points): 14 s (bands at 21 k-points) and 25 s (bands at 88 k-points) on 16 vCPUs (AMD EPYC).", "r²SCAN+rVV10+SOC single point with band energies (52 atoms, 12 k-points, bands at 14 k-points): 24 s on 16 vCPUs (AMD EPYC).", "Together these used 51 vCPU-minutes."]}}